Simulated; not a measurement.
{"fragment": "CH3C(CH3)NC(CH3)N", "formula": "C5H9N2", "covered_by": "Al*, 12 in the cell, or 12.8 a nm²", "face": "NiAl(110)", "about": "Part of a network of reactions for the thermal atomic layer deposition of NiAl on itself. The slab was cut from the crystal at rev-vdW-DF2's lattice (a = 2.881 Å), and is 6.2 Å thick, with its lowest 50% of atoms held and Al and Ni outermost. In rev-vdW-DF2 it had the lowest surface energy of 8 endings of 5 low-index faces that aren't polar, each in its smallest cell, at chemical potentials midway between those of the film's equilibria with its two neighbouring solids. In rev-vdW-DF2's tests of this slab with Cl, CO and an adatom, a finer k-mesh than the energies' moved an energy of adsorption by up to 0.02 eV (1.2%), a wider cell (where the site was the same) by 0.01 eV (1.1%), and more held layers by 0.04 eV (2.9%), where the percentages are of those energies' mean size.", "method": "Plane-wave PAW DFT in our DFT code. rev-vdW-DF2 made the structures and vibrations, from starts that learned potentials proposed, and r²SCAN+rVV10, optB88-vdW and RPBE are single points on those structures. optB88-vdW is close kin to rev-vdW-DF2, so their agreement shows little. RPBE has no dispersion, so it binds large fragments too weakly, to the slab and to each other. A star marks what is adsorbed. Energies are electronic, with no zero-point energy unless they say so. PET-MAD ran with D3 dispersion. The slab is Al32Ni32, with its lowest 32 atoms held, in a cell of 0.94 nm² by 27.5 Å, with a dipole correction. Its k-mesh is 2×2 shifted for structures and 3×3 for energies, which are extrapolated from a Gaussian smearing of 0.2 eV. Each energy had a search for lower electronic states. rev-vdW-DF2's also tested for a magnet, and the other methods have spin only where it found one. In a bond or a structure the slab's atoms are marked (s) and the layer's (l), and z is from the slab's highest atom under the layer alone. Atoms count as bonded within 1.22 times the sum of their covalent radii plus 0.1 Å, and hollows of different stacking aren't told apart. Wavenumbers are with the slab held still, so by the reduced mass the stretch of a bond to one of its atoms is too low, by up to about half where that atom is much the lighter. The layer is held still too, so the stretch of a heavy atom's bond to one of its light atoms can be several times too low. The layer serves as the surface. Its atoms stay near their places in the lowest arrangement found in which all touch the slab, and none of the slab's moves by over about 1.8 Å. Each energy is taken against that layer alone. Whatever the equation names is added to the whole layer. Whether such a layer would form, or last at a process's temperature, isn't tested here.", "the_layer_alone_in_rev-vdW-DF2": {"copies_by_their_bonds": {"Al to 2 Al and 2 Ni": 8, "Al to 2 Al": 4}, "contacts_of_bonding_length_between_copies": {"Al–Al": 24}}, "known_errors": ["Against 9 binding energies of H, O and small molecules on Ru, Rh and Ir, derived from measurements, the mean absolute error was 0.33 eV (29% of the mean size) in rev-vdW-DF2, 0.49 (43%) in r²SCAN+rVV10, 0.33 (29%) in optB88-vdW and 0.29 (25%) in RPBE. In rev-vdW-DF2, all of them were too strong. RPBE's error is mostly that of NH₃ and two alkanes, which it binds too weakly or not at all. In rev-vdW-DF2, 7 differences between them of over 0.2 eV (0.61 on average) were 25% off, and 100% had the right sign. So rev-vdW-DF2 missed our pass mark (0.2 eV and 25%, with differences under 50% off and 85% right in sign). Trends between faces are barely tested. No measured case had a halogen, a precursor or a large ligand, or was on Mo or a compound.", "That check is of clean faces. Among spectators only two values were checked, water's binding among O on Ru and CO's barrier to burning among O on Rh (with 0.44 of a layer, against the measured 0.5), and the mean absolute error was 0.18 eV (20% of the mean size) in rev-vdW-DF2, 0.33 (37%) in r²SCAN+rVV10, 0.18 (21%) in optB88-vdW and 0.27 (30%) in RPBE. These are too few for a pass.", "A lower arrangement may exist. A fragment that is no step's reactant has seldom had such a start.", "Of 161 random states and tops on covered faces, a search twice as long from another seed found one lower by over 0.1 eV for 29 (18%), by 1.12 eV at most, and only a higher one for 25. It found one for 1 of the 2 that had none.", "In 14 random cases with no spin in the narrower cells, VASP's r²SCAN+rVV10 gave the saddles' heights over their two ends within 0.008 eV of this program's on average (1.0% of their mean size), and 0.04 eV at worst."], "search": "The learned potential PET-MAD relaxed 112 starts, and then 96 changes to the lowest. Another learned potential relaxed the lowest again, with more starts. DFT relaxed 5 of the proposed structures.", "reaction": "5 CH4(g) + 2 NH3(g) → CH3C(CH3)NC(CH3)N* + 8.5 H2(g)", "its_energy_eV": {"covered": {"rev-vdW-DF2": 3.8, "r²SCAN+rVV10": 4.5, "optB88-vdW": 3.52, "RPBE": 6.01, "range": "2.49 eV, 56% of their mean size (0.98 eV without RPBE)", "signs": "agree"}, "clean": {"rev-vdW-DF2": 4.41, "r²SCAN+rVV10": 4.96, "optB88-vdW": 4.27, "RPBE": 6.76}}, "rise_from_the_clean_face_eV": {"rev-vdW-DF2": -0.6, "r²SCAN+rVV10": -0.46, "optB88-vdW": -0.74, "RPBE": -0.75, "range": "0.29 eV, 45% of their mean size (0.28 eV without RPBE)", "signs": "agree"}, "in_rev-vdW-DF2": {"bonded": "C to 1 Al (×2); N to 1 Al; N to 3 Al", "bonded_on_the_clean_face": "N to 1 Al; C to 1 Ni; N to 1 Al and 2 Ni", "bonds_to_the_slab_Å": {"C5–Al(l)": [2.12], "N10–Al(l)": [1.95], "C11–Al(l)": [2.42], "N16–Al(l)": [1.93, 1.95, 2.02]}, "own_bonds_Å": {"C1–C5": 1.52, "C5–C6": 1.52, "C5–N10": 1.46, "N10–C11": 1.32, "C11–C12": 1.49, "C11–N16": 1.4}, "bader_charge_e": "not given, as its basins were doubtful", "work_function_eV": {"the_layer_alone": 4.4, "with_it": 3.7}, "structure_Å": "C1 0.00 0.00 5.06; H2 0.40 0.72 4.34; H3 -1.05 0.27 5.27; H4 0.58 0.11 6.00; C5 0.10 -1.43 4.55; C6 -0.41 -2.42 5.59; H7 0.05 -2.27 6.59; H8 -0.25 -3.47 5.28; H9 -1.50 -2.28 5.72; N10 1.44 -1.69 4.03; C11 2.37 -2.59 4.27; C12 2.66 -3.33 5.54; H13 3.73 -3.19 5.78; H14 2.51 -4.41 5.39; H15 2.05 -2.98 6.38; N16 3.12 -2.84 3.12; Al(l) -0.88 -1.67 2.69; Al(l) 2.04 -1.41 2.19; Al(l) 2.07 -4.18 2.17; Al(l) 4.75 -3.47 2.31"}, "run_times": ["a search for a fragment's layers with the learned potential PET-MAD (84 atoms): 852 s on 16 vCPUs (AMD EPYC).", "anneals by molecular dynamics, and relaxations with a learned potential, and not DFT (76 atoms): 113 s on one shared H100.", "relaxations with a learned potential, and not DFT, 2 runs (76 to 92 atoms): 1 to 12 s each on one shared H100.", "rev-vdW-DF2 relaxation of a slab in our DFT code, 10 runs (76 to 92 atoms): 21 to 179 s each on 16 vCPUs (AMD EPYC, Intel Xeon).", "rev-vdW-DF2 single point on a slab in our DFT code, with a search for lower electronic states, 5 runs (76 to 92 atoms): 25 to 753 s each on 16 vCPUs (AMD EPYC, Intel Xeon).", "a search for a fragment's poses with the learned potential PET-MAD (92 atoms): 727 s on 16 vCPUs (Intel Xeon).", "r²SCAN+rVV10 single point on a slab in our DFT code, with a search for lower electronic states, 2 runs (76 to 92 atoms): 127 to 190 s each on 16 vCPUs (Intel Xeon).", "optB88-vdW single point on a slab in our DFT code, with a search for lower electronic states, 2 runs (76 to 92 atoms): 31 to 39 s each on 16 vCPUs (AMD EPYC).", "RPBE single point on a slab in our DFT code, with a search for lower electronic states, 2 runs (76 to 92 atoms): 27 to 45 s each on 16 vCPUs (AMD EPYC, Intel Xeon).", "rev-vdW-DF2 force constants of an adsorbate by finite differences in our DFT code, 3 runs (92 atoms): 388 to 445 s each on 16 vCPUs (AMD EPYC)."]}